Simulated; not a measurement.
{"formula": "Nd3AlC", "space_group": "Pm-3m", "property": "orbital make-up of the electronic states", "method": {"name": "r²SCAN, with Löwdin's projections of the states", "program": "our DFT code", "known_error": "In our tests on 61 crystals, our DFT code and VASP agreed within 0.05 eV on a centre and 1 point on a share nine times in ten, but another choice of orbitals often changes a share by 10 to 60% of itself, and typically moves a centre by 0.1 eV, or by 0.3 for an early metal's d and 0.7 for a metal's p."}, "notes": ["Our DFT code projects the states on free atoms' orbitals, made orthogonal by Löwdin's method, and our own script averages over energy, so counts and shares are approximate.", "A shell's centre is the mean energy of the middle 80% of its filled states, over all its element's atoms, and its marks are the means around their 10% and 90% points. Its count includes its share of the bonds, so a formally empty shell has one too.", "Energies are from the Fermi level, and states are counted down to −17 eV. A shell may have gaps between its marks, so its centre is a mean and needn't be a level. Weight in a distant band can pull a mark far out, and the centre too.", "Densities of states are of both spins, and are converged to about 5%, except beside narrow peaks and in dips. Those at the Fermi level are averaged over about 0.1 eV, so beside a steep edge they take in its tail.", "The rest of the states lies in shells that aren't named, such as most elements' outer s, or in no orbital, as between the atoms. Most metals' empty p shells aren't projected on, so their neighbours' counts and shares take in part of that weight.", "The d shell of Nd is wide enough to take in part of the neighbours' states, so its weight in the filled states and at the Fermi level can be too high.", "The remaining notes are on the crystal's structure and ground state.", "Nd is calculated as trivalent, with its 4f electrons held in the core, so their moment and levels are left out. Its PAW file is pslibrary's, regenerated with an added f projector that was set by agreement with VASP."], "values": {"filled_shells": {"Nd 5d": {"electrons_per_atom": 2.0, "centre_eV": -1.53, "lower_mark_eV": null, "upper_mark_eV": -0.4}, "Al 3p": {"electrons_per_atom": 2.5, "centre_eV": -0.85, "lower_mark_eV": -1.9, "upper_mark_eV": -0.3}, "C 2p": {"electrons_per_atom": 3.1, "centre_eV": -1.73, "lower_mark_eV": -2.9, "upper_mark_eV": -0.6}}, "states_at_the_fermi_level_per_eV_per_atom": 0.35, "mean_states_per_eV_per_atom_in_ranges_from_the_fermi_level": {"−1.5 to 0 eV": 1.03, "−0.3 to 0 eV": 0.37, "0 to 0.3 eV": 0.42, "0 to 1.5 eV": 0.46}, "shares_at_the_fermi_level_percent": {"Nd 5d": 46, "Al 3p": 24, "C 2p": 24, "the rest": 6}, "states_at_the_fermi_level_per_eV_per_atom_of_its_element": {"Nd 5d": 0.27, "Al 3p": 0.42, "C 2p": 0.41}}, "structure": {"cell": {"a": 5.101}, "sites": [["Nd", "3c", 0, 0.5, 0.5], ["Al", "1a", 0, 0, 0], ["C", "1b", 0.5, 0.5, 0.5]], "relaxed_in": "r²SCAN", "starting_structure": "a calculated one from the Materials Project"}, "ground_state": {"method": "r²SCAN", "program": "our DFT code", "energy_above_hull_meV_per_atom": 9, "magnetic_order_without_4f_moments": "none"}, "notes_on_the_results": {"notes": ["Part of Nd 5d lies far down, among the s bands, which pull its lower mark down to −5.5 eV, so that isn't given as a value.", "Within 1.5 eV of the Fermi level the density of states, per eV and atom and averaged over about 0.1 eV, is highest (1.54) at −0.95 eV. It stays above half of that from −1.28 to −0.28 eV. Within 1.5 eV of the Fermi level it is lowest (0.28) at −0.05 eV."]}, "run_times": {"this_property": ["Our DFT code, r²SCAN single point with density of states (5 atoms, 7×7×7 k-mesh, 13×13×13 k-mesh for the density of states): 15 s on 4 vCPUs (AMD EPYC)."]}}